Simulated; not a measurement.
{"formula": "Li4TeS", "space_group": "P4/mmm", "property": "relaxed structure and formation energy", "method": {"name": "r²SCAN", "program": "dft", "known_error": "On compounds other than oxides and halides in our tests, it missed measured formation enthalpies by 0.06 eV per atom and volumes by 1.6% on average. Its competing phases and elements may have used any of our builds. Put on one zero, their energies agreed within 0.13 meV per atom in nine of ten, but about one magnetic run in fifty ended in another state."}, "notes": ["A learned potential took the relaxation's first steps, and DFT finished it. No distortion of lower symmetry was looked for, except any that an order of spins or orbitals brings, so the crystal may be unstable against one.", "The values with spin–orbit coupling rest on a further run, with no atom moved. All the others leave it out.", "The hull is built from a list of measured and predicted phases of these elements, in the same method. Most of those were relaxed by a learned potential and then loosely by DFT, which in a few left the potential's cell as it was.", "The formation energy is relative to bcc Li, trigonal Te and orthorhombic S₈.", "Our list of phases has no other structure of this formula, so none was compared.", "The gap in r²SCAN is typically 20 to 30% too narrow, by our tests.", "With spin–orbit coupling a gap in r²SCAN is usually too narrow, so it needn't be nearer the real one than the gap without."], "values": {"formation_energy_eV_per_atom": -1.308, "energy_above_hull_meV_per_atom": 45, "cohesive_energy_eV_per_atom": 3.23, "band_gap_eV": 2.76, "gap_is_direct": true, "least_direct_gap_eV": 2.76, "density_g_per_cm3": 2.73, "volume_Å3_per_atom": 19.03, "magnetic_order": "none", "formation_energy_with_spin_orbit_eV_per_atom": -1.304, "band_gap_with_spin_orbit_eV": 2.55, "least_direct_gap_with_spin_orbit_eV": 2.55, "dimensions_of_bonding": 3, "is_polar": false, "nearest_neighbours_Å": {"Li–S": 2.56, "Li–Te": 2.73}, "neighbours": {"Li": "2 S at 2.56 Å and 2 Te at 2.73 Å [LiS₂Te₂ tetrahedron, angles 103 to 114°]", "Te": "8 Li at 2.73 Å [TeLi₈ cube]", "S": "8 Li at 2.56 Å [SLi₈ cube]"}, "shortest_distances_of_other_pairs_Å": {"Li–Li": 2.8}, "lowest_mixture_of_other_formulas": [{"formula": "Li2S", "space_group": "Fm-3m", "share_of_atoms": 0.5, "formation_energy_eV_per_atom": -1.511, "structure_is_from": "the Materials Project"}, {"formula": "Li2Te", "space_group": "Fm-3m", "share_of_atoms": 0.5, "formation_energy_eV_per_atom": -1.196, "structure_is_from": "the Materials Project"}], "energy_above_that_mixture_meV_per_atom": 45}, "structure": {"cell": {"a": 4.295, "c": 6.191}, "sites": [["Li", "4i", 0, 0.5, 0.2735], ["Te", "1a", 0, 0, 0], ["S", "1d", 0.5, 0.5, 0.5]], "relaxed_in": "r²SCAN", "before_relaxation": {"source": "a calculated one from the Alexandria database", "space_group": "P4/mmm", "cell": {"a": 4.306, "c": 6.221}, "sites": [["Li", "4i", 0, 0.5, 0.2739], ["Te", "1a", 0, 0, 0], ["S", "1d", 0.5, 0.5, 0.5]]}}, "notes_on_the_results": {"notes": ["Through its 2 Te and 2 S, Li shares edges with 6 Li, and corners with 16 Li (Li–S/Te–Li 103 to 180°).", "The relaxed crystal is itself among the listed phases, one from Alexandria.", "No moments survive from a start with parallel spins.", "The band gap is direct, at Γ."]}, "run_times": {"relaxation_and_ground_state": ["The learned potential PET-MAD, first guess at the structure, which DFT may not use (6 atoms): 8 s on 4 vCPUs (Intel Xeon).", "r²SCAN single point, 3 runs (6 atoms): from 3 s (64 k-points) to 6 s (360 k-points) on 4 vCPUs, summing to 15 s.", "r²SCAN relaxation (6 atoms, 96 k-points, 4 steps): 4 s on 4 vCPUs (AMD EPYC).", "r²SCAN single point with band energies, 3 runs (6 atoms, 72 k-points): from 3 s (bands at 20 k-points) to 5 s (bands at 6 k-points) on 4 vCPUs, summing to 12 s.", "r²SCAN+SOC single point with band energies (6 atoms, 64 k-points, bands at 11 k-points): 5 s on 4 vCPUs (AMD EPYC).", "r²SCAN+SOC single point with band energies (6 atoms, 64 k-points, with a search for the band edges over many further k-points): 7 s on 16 vCPUs (Intel Xeon).", "Together these used 4.8 vCPU-minutes."]}}